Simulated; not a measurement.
{"formula": "Ba3InHf2O9", "space_group": "P-3m1", "property": "magnetic ordering temperature, exchange couplings and magnons", "method": {"name": "r²SCAN linear response, with a classical Monte Carlo", "program": "The DFT code and UppASD 6.0.2"}, "notes": ["These values belong to the calculated collinear order, which may well not be the real one, and another order would have others.", "The spins are turned slightly, with all the electrons free to relax, and the energy is mapped on E = −Σ J e·e over pairs of unit vectors, so a positive J favours parallel spins.", "The Curie–Weiss temperature is much rougher than an ordering temperature, and can have the wrong sign where couplings compete.", "A coupling's neighbours are the number of such pairs that an atom of its first site has, on average.", "An element's sites are numbered as they come in the structure.", "The values leave out spin–orbit coupling.", "The remaining notes are on the crystal's structure and ground state.", "r²SCAN can give a metal moments that are too large, or that the real one lacks, and can choose the wrong order."], "caution": "Some of these results are doubtful; see the notes after them.", "values": {"curie_temperature_K": 71, "mean_field_temperature_K": 93, "curie_weiss_temperature_K": 93, "model_keeps_the_order": true, "magnon_bandwidth_meV": 581, "spin_wave_stiffness_meV_Å2": 821, "exchange_stiffness_pJ_per_m": 1.5, "mean_spins_with_what_they_induce_μB": {"O1": 0.07, "O2": 0.13}, "chief_couplings": [{"pair": "O2–O2", "distance_Å": 2.91, "neighbours": 2, "J_meV": 3.58}, {"pair": "O2–O2", "distance_Å": 3.03, "neighbours": 2, "J_meV": 2.16}, {"pair": "O2–O2", "distance_Å": 3.06, "neighbours": 2, "J_meV": 1.42}, {"pair": "O2–O2", "distance_Å": 4.31, "neighbours": 1, "J_meV": 1.77}, {"pair": "O2–O2", "distance_Å": 5.94, "neighbours": 4, "J_meV": 1.18}, {"pair": "O2–O2", "distance_Å": 5.94, "neighbours": 3, "J_meV": 0.11}, {"pair": "O1–O2", "distance_Å": 2.93, "neighbours": 4, "J_meV": 1.72}, {"pair": "O1–O2", "distance_Å": 4.15, "neighbours": 2, "J_meV": 1.3}, {"pair": "O1–O1", "distance_Å": 2.97, "neighbours": 4, "J_meV": 0.76}]}, "structure": {"cell": {"a": 5.94, "c": 7.296}, "sites": [["Ba", "1a", 0, 0, 0], ["Ba", "2d", "1/3", "2/3", 0.3387], ["In", "1b", 0, 0, 0.5], ["Hf", "2d", "1/3", "2/3", 0.8348], ["O", "3e", 0.5, 0, 0], ["O", "6i", 0.1701, 0.8299, 0.6719]], "relaxed_in": "r²SCAN", "starting_structure": "a calculated one from the Alexandria database"}, "ground_state": {"method": "r²SCAN", "program": "dft", "energy_above_hull_meV_per_atom": 45, "magnetic_order": "ferromagnetic", "kind_of_order_is_decided_in_this_method": false}, "notes_on_the_results": {"notes": ["No d or f shell in it has a moment of over 0.25 μB, so the model takes the atoms with the largest moments for its spins. Such moments needn't act as rigid spins, so its temperatures may be far off.", "An oxide or a halide without a gap is often a false metal, whose couplings can be far from the real crystal's.", "In this calculation it is a metal.", "All of one atom's couplings add up to: O1 +15.3, O2 +26.3 meV. The model fades them out between 12 and 24 Å, and each sum is of the faded ones, though the chief couplings are given whole.", "In the model this order is stable against every small turn, so no spiral, canting or other order lies lower.", "Moments this small change their size as they turn, which the model leaves out, so the temperatures may be wrong by a factor of two or more. Couplings that oppose this order cancel 35% of those that favour it. The Monte Carlo's figure is sensitive to errors in that share.", "The magnons are from linear spin-wave theory without anisotropy. The higher magnons would be broadened by the electrons' spin flips. The model holds these small moments at a fixed size, so its magnons may be far off.", "The response is on a k-mesh of 525 points, with a smearing of 0.1 eV.", "A metal's distant couplings converge slowly. In our test on 142 metals of up to 16 atoms, by the force theorem, a k-mesh 1.5 times as fine, with the couplings faded out by 36 Å, changed the mean-field temperature by a median 1%. It changed those stiffnesses and magnon speeds that we would give as values by a median 3%, and one in ten by over 14%, and it reversed the order's stability against small turns in 9 of the metals.", "The remaining notes are on the crystal's structure and ground state.", "The magnetic order is undecided, since the lowest states are too close to rank with confidence.", "The ground state's Fermi level lies about 0.2 eV below a gap of about 5.0 eV, with 1 hole between them for every 15 atoms. The crystal's carriers and moments are those of holes in its anions' p bands. A functional without exact exchange spreads such holes too far, and so can a hybrid on the same symmetric structure. A real crystal would probably trap them, on single anions or in bonds between two, and not be a magnetic metal."]}, "run_times": {"this_property": ["r²SCAN single point (15 atoms, 100 k-points, spin-polarised, light settings): 15 s on 4 vCPUs (AMD EPYC).", "r²SCAN single point with exchange couplings (15 atoms, 525 k-points, spin-polarised): 19 min on 8 vCPUs (Intel Xeon).", "UppASD, classical Heisenberg Monte Carlo temperature scan with the model's ground state and spin waves (9 spins and 10,395 couplings per cell, supercells of some thousands of spins): 5.2 min on 4 vCPUs (AMD EPYC).", "Together these used 2.9 vCPU-hours."]}}